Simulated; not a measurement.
{"formula": "Ba2YbNbO6", "space_group": "Fm-3m", "property": "phonon spectrum", "method": {"name": "harmonic phonons by finite displacements in r²SCAN", "program": "The DFT code for the forces and phonopy 4.13 for the interpolation, with our own scripts for the force constants and sums"}, "notes": ["The force constants are from frozen waves at 4 distinct wavevectors, on a superlattice that is at least 11 Å across.", "Its magnetic state has less symmetry than its space group, as has any distortion that comes with it, which can split modes, and where it makes two kinds of one named point, the softer is listed.", "The LO–TO splitting is from Born charges and ε∞ found by perturbation theory with PBEsol+U, on the crystal as relaxed in PBEsol+U, with a U of 5.4 eV on Yb, so the longitudinal modes and the highest frequency are less sure than the rest.", "The zone's boundary is listed only where a wave doubles the cell.", "The dispersion's lines are in the reciprocal axes of the conventional cell, and run from Γ up to the wave that doubles the primitive cell. A point with * is interpolated, which is least sure for the lowest branches, and can make a real mode imaginary. At ζ = 0 the longitudinal modes have their shift for that direction. The moments make some equivalent directions unlike. Each line is only one of those, and its indices don't say which.", "A negative frequency is an imaginary one.", "The values leave out spin–orbit coupling.", "The remaining notes are on the crystal's structure and ground state.", "r²SCAN binds trivalent Yb too weakly, by about 0.6 eV for each Yb atom beyond its usual error, and divalent YbCl₂ by 0.4, in our tests against measurement. It also puts Yb's filled 4f levels too high, which narrows the gap of a compound of divalent Yb or closes it.", "Beside the open 4f shell of trivalent Ce, Eu or Yb, the gap in r²SCAN usually opens at the 4f levels, and was 4 to 8 times too narrow in our tests on five oxides.", "With spin–orbit coupling a gap in r²SCAN is usually too narrow, so it needn't be nearer the real one than the gap without.", "r²SCAN can choose the wrong magnetic order, or give one to a crystal that really has none."], "caution": "Some of these results are doubtful; see the notes after them.", "structure": {"cell": {"a": 8.4}, "sites": [["Ba", "8c", 0.25, 0.25, 0.25], ["Yb", "4a", 0, 0, 0], ["Nb", "4b", 0.5, 0.5, 0.5], ["O", "24e", 0.2624, 0, 0]], "relaxed_in": "r²SCAN", "starting_structure": "a calculated one from the Materials Project"}, "values": {"has_imaginary_modes": null, "most_imaginary_frequency_cm-1": null, "most_imaginary_at": null, "highest_frequency_cm-1": null, "optical_frequencies_at_gamma_cm-1": null, "frequencies_at_zone_boundary_cm-1": null, "dispersion_cm-1": null, "density_of_states": null, "mean_frequency_cm-1": null, "zero_point_energy_meV_per_atom": null, "vibrational_entropy_J_per_K_mol_atoms": null, "isochoric_heat_capacity_J_per_K_mol_atoms": null}, "ground_state": {"method": "r²SCAN", "program": "dft", "energy_above_hull_meV_per_atom": 0, "magnetic_order": "ferromagnetic", "kind_of_order_is_decided_in_this_method": false}, "notes_on_the_results": {"notes": ["Harmonic force constants are symmetric, but those from this crystal's frozen waves depart from that by up to 1.8 eV/Å², where under 0.01 is usual. So the waves' forces are unsound, perhaps because the electrons didn't keep one state as the atoms moved, and they don't show whether the crystal would distort. None of the spectrum's numbers counts as a value.", "There are imaginary modes at 3 of the 4 wavevectors that were calculated. The lowest calculated mode is 251i cm⁻¹ at X. It has 100% of its kinetic energy on O. O moves furthest.", "The optical frequencies at Γ are without the shift of the longitudinal modes, which takes none above the highest.", "The sums over the modes don't count as values, since they need every mode to be real. With every imaginary mode, which is 6.5% of all, taken as a real one of the same size, the sums over the zone give a mean frequency of 272 cm⁻¹, a zero-point energy of 50.7 meV per atom, and at 298 K an entropy of 27.2 and a heat capacity of 20.9 J/(K·mol of atoms). The lowest gap in the spectrum runs from 271 to 286 cm⁻¹.", "The forces are those of its calculated ferromagnetic order at 0 K.", "The remaining notes are on the crystal's structure and ground state.", "A distortion to a lower symmetry strains the crystal by up to 0.2%, which is averaged out in the structure that is given."], "on_the_method": {"known_error": "This calculation's forces are unsound, so the errors that the method had in our tests don't apply to it."}}, "run_times": {"this_property": ["r²SCAN single point, 17 runs (spin-polarised): from 27 s (10 atoms, 8×8×8 k-mesh) to 24 min (20 atoms, 256 k-points) on 16 vCPUs (AMD EPYC), summing to 2.3 h.", "r²SCAN single point, 18 runs (20 atoms, 256 k-points, spin-polarised): 7.6 to 14 min each on 32 vCPUs, summing to 3.1 h.", "r²SCAN single point, with its SCF unconverged, 25 runs (20 atoms, 256 k-points, spin-polarised): 14 to 35 min each on 16 vCPUs (AMD EPYC), summing to 8.2 h.", "PBEsol+U single point, 4 runs (10 atoms, spin-polarised): from 6 s (50 k-points, light settings) to 19 s (4×4×4 k-mesh) on 4 vCPUs (AMD EPYC), summing to 45 s.", "PBEsol+U search for the lowest filling of the orbitals, 2 runs (10 atoms, 16 k-points, spin-polarised, light settings): 5 to 13 s each on 4 vCPUs (AMD EPYC).", "PBEsol+U relaxation (10 atoms, 4×4×4 k-mesh, spin-polarised, 8 steps): 55 s on 4 vCPUs (AMD EPYC).", "PBEsol+U relaxation (10 atoms, 7×7×7 k-mesh, spin-polarised, 2 steps): 20 s on 16 vCPUs (AMD EPYC).", "PBEsol+U single point with band energies, 2 runs (10 atoms, 7×7×7 k-mesh, spin-polarised): 32 s (bands at 24 k-points) and 41 s (bands at 61 k-points) on 4 vCPUs (AMD EPYC).", "PBEsol+U DFPT permittivity and Born charges with their ground state (10 atoms, 5×5×5 k-mesh, 6×6×6 k-mesh for the field's response in a reduced basis, 10×10×10 k-mesh for the sum of the electric susceptibility, spin-polarised): 79 s on 16 vCPUs (AMD EPYC).", "phonopy, phonon spectrum and thermal properties from given force constants (10 atoms): 2 s on 4 vCPUs (AMD EPYC).", "phonopy, phonon density of states from given force constants (10 atoms): 2 s on 4 vCPUs (AMD EPYC).", "phonopy, phonon dispersion from given force constants (10 atoms): 1 s on 4 vCPUs (AMD EPYC).", "Together these used 268 vCPU-hours."]}}